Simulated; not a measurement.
{"formula": "Ag5PTe6", "space_group": "C2/m", "property": "Bader charges", "method": {"name": "r²SCAN+rVV10, with Bader's analysis of the density", "program": "our DFT code", "known_error": "In our tests on over 100 crystals, our DFT code's and VASP's mean charges of an element differed by 0.01 e in the median, and by about 0.3 e at most, in perchlorates, where our DFT code's match a calculation with all the electrons."}, "notes": ["A Bader charge is not an oxidation state: in a salt it's usually smaller, and in an alloy it also counts how the atoms share the space.", "Our own script averages the atoms' charges, and gives any maximum of the density on a bond between two like atoms of a non-metal or metalloid to those atoms.", "Electrons between the atoms, as in an electride, count as an atom's unless the density has a maximum there.", "The values leave out spin–orbit coupling."], "structure": {"cell": {"a": 7.126, "b": 12.232, "c": 7.085, "beta": 110.23}, "sites": [["Ag", "2a", 0, 0, 0], ["Ag", "4g", 0, 0.3392, 0], ["Ag", "4h", 0, 0.1707, 0.5], ["P", "2d", 0, 0.5, 0.5], ["Te", "4i", 0.2457, 0, 0.725], ["Te", "8j", 0.2331, 0.3384, 0.7546]], "relaxed_in": "r²SCAN+rVV10", "starting_structure": "a calculated one from the Alexandria database"}, "values": {"mean_charges_e": {"Ag": 0.17, "P": -0.06, "Te": -0.13}, "mean_basin_volumes_Å3": {"Ag": 19.6, "P": 18.6, "Te": 28.9}}, "ground_state": {"method": "r²SCAN+rVV10", "program": "our DFT code", "energy_above_hull_meV_per_atom": 61, "magnetic_order": "none"}, "run_times": {"this_property": ["Our DFT code, r²SCAN+rVV10 single point with Bader charges (12 atoms, 288 k-points): 29 s on 16 vCPUs (Intel Xeon)."]}}